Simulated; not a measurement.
{"formula": "Na2BaSi2O6", "space_group": "P2_1", "property": "relaxed structure and formation energy", "method": {"name": "r²SCAN", "program": "dft", "known_error": "On oxides and halides in our tests, it missed measured formation enthalpies by 0.07 eV per atom and volumes by 1% on average. Its competing phases and elements may have used one too. Put on one zero, their energies agreed within 0.13 meV per atom in nine of ten, but about one magnetic run in fifty ended in another state."}, "notes": ["A learned potential took the relaxation's first steps, and DFT finished it. No distortion of lower symmetry was looked for, except any that an order of spins or orbitals brings, so the crystal may be unstable against one.", "The hull is built from a list of measured and predicted phases of these elements, in the same method. Most of those were relaxed by a learned potential and then loosely by DFT, which in a few left the potential's cell as it was.", "A label such as Na1 counts that element's sites, in the structure's order.", "The formation energy is relative to bcc Na, bcc Ba, diamond Si and O₂ molecules.", "Our list of phases has no other structure of this formula, so none was compared.", "The gap in r²SCAN is typically 20 to 30% too narrow, by our tests."], "structure": {"cell": {"a": 5.708, "b": 4.77, "c": 11.366, "beta": 91.47}, "sites": [["Na", "2a", 0.1818, -0.0022, 0.4851], ["Na", "2a", 0.3006, 0.5, 0.3211], ["Ba", "2a", 0.2518, 1.0121, 0.0971], ["Si", "2a", 0.2206, 0.9488, 0.8042], ["Si", "2a", 0.3218, 0.4567, 0.652], ["O", "2a", 0.0128, 0.5282, 0.1276], ["O", "2a", 0.1739, 0.6247, 0.7549], ["O", "2a", 0.2248, 0.5182, 0.5214], ["O", "2a", 0.2532, 0.1224, 0.679], ["O", "2a", 0.4024, 0.002, 0.3221], ["O", "2a", 0.4572, 0.9756, 0.8826]], "relaxed_in": "r²SCAN", "before_relaxation": {"source": "a measured one from the Crystallography Open Database", "space_group": "P2_1", "cell": {"a": 5.67, "b": 4.758, "c": 11.44, "beta": 91.42}, "sites": [["Na", "2a", 0.1863, 0, 0.4869], ["Na", "2a", 0.2887, 0.493, 0.3221], ["Ba", "2a", 0.2533, 0.997, 0.0972], ["Si", "2a", 0.2242, 0.948, 0.8067], ["Si", "2a", 0.3222, 0.456, 0.6553], ["O", "2a", 0.009, 0.508, 0.1226], ["O", "2a", 0.18, 0.62, 0.7586], ["O", "2a", 0.226, 0.487, 0.5264], ["O", "2a", 0.245, 0.112, 0.6806], ["O", "2a", 0.4, 0.004, 0.3222], ["O", "2a", 0.463, 0.993, 0.8831]]}}, "values": {"formation_energy_eV_per_atom": -2.859, "energy_above_hull_meV_per_atom": 8, "cohesive_energy_eV_per_atom": 5.64, "band_gap_eV": 5.03, "gap_is_direct": true, "least_direct_gap_eV": 5.03, "density_g_per_cm3": 3.6, "volume_Å3_per_atom": 14.06, "magnetic_order": "none", "dimensions_of_bonding": 3, "is_polar": true, "nearest_neighbours_Å": {"Si–O": 1.6, "Na–O": 2.27, "Ba–O": 2.68}, "neighbours": {"Na1": "5 O at 2.27 to 2.53 Å", "Na2": "7 O (6 at 2.33 to 2.73 and 1 at 3.21 Å), 2 Si at 3.07 and 3.12 Å and 2 Na at 3.10 and 3.12 Å [1 more O at 3.34 Å]", "Ba": "8 O at 2.68 to 3.06 Å [1 more O at 3.69 Å]", "Si1 and Si2": "4 O at 1.60 to 1.67 Å [SiO₄ tetrahedron, angles 101 to 117°]", "O1 and O6": "1 Si at 1.60 Å, 3 Ba at 2.71 to 3.06 Å and 1 Na at 2.71 to 2.73 Å", "O2": "2 Si at 1.66 and 1.67 Å (127° apart) and 1 Ba at 3.04 Å", "O3": "1 Si at 1.60 Å and 4 Na at 2.32 to 2.53 Å", "O4": "2 Si at 1.66 and 1.67 Å (132° apart) and 3 Na (1 at 2.31, 1 at 2.61 and 1 at 3.21 Å)", "O5": "1 Si at 1.61 Å, 3 Na (1 at 2.27, 1 at 2.45 and 1 at 2.46 Å) and 1 Ba at 2.68 Å"}, "shortest_distances_of_other_pairs_Å": {"Si–Si": 2.98, "Na–Si": 2.99, "Ba–Si": 3.34, "Na–Ba": 3.46}, "lowest_mixture_of_other_formulas": [{"formula": "Na2SiO3", "space_group": "Cmc2_1", "share_of_atoms": 0.545, "formation_energy_eV_per_atom": -2.555, "structure_is_from": "the Materials Project"}, {"formula": "BaSiO3", "space_group": "C2/c", "share_of_atoms": 0.455, "formation_energy_eV_per_atom": -3.243, "structure_is_from": "the Materials Project"}], "energy_above_that_mixture_meV_per_atom": 8}, "measured": ["Measured at an unlisted temperature: a = 5.670 Å, b = 4.758 Å, c = 11.440 Å and β = 91.42° (Journal of the Chemical Society. Dalton Transactions, Inorganic Chemistry, page 2397, 1973; COD 4031199). The relaxed volume is 0.3% larger. In the measured cell, the relaxed fractional coordinates put every atom within 0.14 Å of its measured place.", "Measured: volume 14.02 Å³/atom (diffraction)."], "notes_on_the_results": {"notes": ["Through its 5 O, Na1 shares edges with 5 Na and 1 Si, and corners with 3 Na (Na–O–Na 95 to 157°), 1 Ba and 4 Si. Through its 7 O, Na2 shares faces with 2 Ba, edges with 3 Na and 3 Si, and corners with 5 Na, 2 Ba and 3 Si. Through its 8 O, Ba shares faces with 2 Na, edges with 6 Ba and 2 Si, and corners with 3 Na and 5 Si. Through its 4 O, Si1 shares edges with 2 Na and 2 Ba, and corners with 1 Na, 3 Ba and 2 Si (Si–O–Si 127 to 132°). Through its 4 O, Si2 shares edges with 2 Na, and corners with 6 Na, 2 Ba and 2 Si (Si–O–Si 127 to 132°).", "The relaxed crystal is itself among the listed phases, one from the Materials Project, and the Materials Project or the COD lists a sample in its space group.", "No moments survive from a start with parallel spins.", "The band gap is direct, at Γ. The valence bands are as high at the zone-boundary point k = (0, 0, 0.5), to within 0.01 eV. Here k is in the reciprocal axes of the conventional cell."]}, "run_times": {"relaxation_and_ground_state": ["The learned potential PET-MAD, first guess at the structure, which DFT may not use (22 atoms): 11 s on 4 vCPUs (AMD EPYC).", "r²SCAN single point (22 atoms, 32 k-points, spin-polarised): 47 s on 4 vCPUs (Intel Xeon Platinum 8488C).", "r²SCAN single point (22 atoms, 120 k-points): 9 s on 16 vCPUs (AMD EPYC).", "r²SCAN relaxation (22 atoms, 32 k-points, 6 steps): 47 s on 4 vCPUs (Intel Xeon Platinum 8375C).", "r²SCAN single point with band energies (22 atoms, 32 k-points, bands at 88 k-points): 24 s on 16 vCPUs (AMD EPYC).", "r²SCAN single point with band energies (22 atoms, 32 k-points, bands at 35 k-points): 29 s on 4 vCPUs (Intel Xeon Platinum 8488C).", "Together these used 18 vCPU-minutes."]}}